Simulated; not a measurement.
{"formula": "C3H7ClOSn", "space_group": "P2_1/c", "property": "spin–orbit splittings at the band edges", "method": {"name": "r²SCAN with spin–orbit coupling", "program": "dft", "known_error": "In our tests on 11 semiconductors with no atom heavier than tellurium, r²SCAN's split-off energies were typically 5% under the measured ones (in Carrier and Wei, arXiv:cond-mat/0403409), while its gaps are usually too narrow, and its spin splittings have had only one test against measurement (Sakano et al., arXiv:1205.3005)."}, "notes": ["The bands, and so the gap, were made self-consistent with spin–orbit coupling, with no atom moved.", "The crystal has an inversion, which with time reversal keeps every level twofold, so no band's spins are split.", "Coordinates of k are in the reciprocal axes of the conventional cell.", "The remaining notes are on the crystal's structure and ground state.", "In a crystal of molecules, the gap in r²SCAN+rVV10 was typically 35 to 45% narrower than by G₀W₀ in our tests."], "values": {"r²SCAN_gap_without_the_coupling_eV": 3.49, "r²SCAN_gap_with_the_coupling_eV": 3.46, "valence_top_at": "zone-boundary point k = (0.5, 0, 0)", "conduction_bottom_at": "Γ", "valence_spin_splitting_meV": 0, "valence_spin_splitting_coefficient_α_eV_Å": 0, "conduction_spin_splitting_meV": 0, "conduction_spin_splitting_coefficient_α_eV_Å": 0}, "structure": {"cell": {"a": 8.994, "b": 10.096, "c": 6.545, "beta": 105.2}, "sites": [["Sn", "4e", 0.0273, 0.1063, 0.3011], ["H", "4e", 0.2879, 0.0773, 0.8975], ["H", "4e", 0.303, 0.2463, 0.6279], ["H", "4e", 0.3237, 0.6598, 0.3357], ["H", "4e", 0.3652, 0.6226, 0.0914], ["H", "4e", 0.3689, 0.1227, 0.4774], ["H", "4e", 0.4826, 0.1671, 0.7307], ["H", "4e", 0.4941, 0.5725, 0.3336], ["C", "4e", 0.2885, 0.0455, 0.7378], ["C", "4e", 0.3642, 0.152, 0.6366], ["C", "4e", 0.3727, 0.5856, 0.2506], ["O", "4e", 0.1295, 0.03, 0.6212], ["Cl", "4e", 0.1753, 0.5742, 0.6635]], "relaxed_in": "r²SCAN+rVV10", "starting_structure": "a measured one from the Crystallography Open Database"}, "ground_state": {"method": "r²SCAN+rVV10", "program": "dft", "energy_above_hull_meV_per_atom": 80, "magnetic_order": "none"}, "notes_on_the_results": {"notes": ["Without the coupling, neither edge is a threefold level that lies clear of the other bands, so no split-off energy is given."]}, "run_times": {"this_property": ["r²SCAN single point, 2 runs (52 atoms): 7 s (20 k-points) and 17 s (72 k-points) on 16 vCPUs (Intel Xeon).", "r²SCAN single point with band energies, 2 runs (52 atoms, 20 k-points): 12 s (bands at 21 k-points) and 24 s (bands at 74 k-points) on 16 vCPUs (Intel Xeon).", "r²SCAN+SOC single point with band energies (52 atoms, 20 k-points, with a search for the band edges over many further k-points): 29 s on 16 vCPUs (Intel Xeon).", "Together these used 24 vCPU-minutes."]}}